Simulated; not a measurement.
{"formula": "Ga27As26N", "space_group": "P1", "property": "point defect", "of": {"defect": "Si on Ga's site", "site": ["Ga", "1a", 0.2599, 0.5225, 0.9256]}, "method": {"name": "r²SCAN supercell at one k-point, searched from several starting structures in PBEsol, corrected for its size, and set against HSE06's band edges", "program": "VASP 6.6.1, with our DFT code for the band edges and the permittivity, and pydefect 0.10.1 for the correction", "known_error": "Twenty donors' levels were 0.15 eV from measured ones on average, but the seven deeper than 0.1 eV were 0.4 off and the worst 1.4; formation energies were 0.5 eV off for Schottky and Frenkel pairs, nearly all in halides, and a like calculation of neutral oxygen vacancies was 0.8 eV off."}, "notes": ["Charges from +1 to −1 were calculated, in a supercell of 108 atoms whose images lie 13.8 Å apart. There, at one mean-value k-point, away from Γ, VASP relaxed 14 defect structures with PBEsol, and then, with r²SCAN, the best at each charge that the defect held. A relaxation stops, often at its first step in the second functional, once it is predicted to gain under 4 meV more in the first or 8 meV in the second, and that gain is counted. One that runs out of steps may have up to 50 meV left. The size correction (after Kumagai and Oba) uses a static permittivity of 14.1. Of three sites it is on the one that is lowest at a charge of +1, by 0.05 and 0.07 eV in PBEsol. Its other charges were started only there, and on another site its levels may differ. Of the 27 sites that Ga has, only three were calculated.", "But for a few atoms, the crystal's cell is nearly 27 copies of a smaller one. The smaller cell's bands and phonon branches are folded into this one's zone, so a gap may be direct, or a state or mode lie at Γ, only by that folding.", "N₂ is taken as no richer than at 1000 K and 1 bar, and all else is at 0 K.", "Only the nearest neighbours are listed, so longer bonds may be left out."], "caution": "Some of these results are doubtful; see the notes after them.", "structure": {"cell": {"a": 6.882, "b": 13.181, "c": 14.335, "alpha": 67.9, "beta": 85.42, "gamma": 85.01}, "sites": [["Ga", "1a", 0, 0, 0], ["Ga", "1a", 0.0177, 0.1609, 0.4059], ["Ga", "1a", 0.0405, 0.0774, 0.6989], ["Ga", "1a", 0.1148, 0.2237, 0.1156], ["Ga", "1a", 0.1475, 0.2975, 0.8168], ["Ga", "1a", 0.1812, 0.3713, 0.5194], ["Ga", "1a", 0.2198, 0.4449, 0.2231], ["Ga", "1a", 0.2599, 0.5225, 0.9256], ["Ga", "1a", 0.2938, 0.5942, 0.6295], ["Ga", "1a", 0.3386, 0.6636, 0.334], ["Ga", "1a", 0.3704, 0.7435, 0.0373], ["Ga", "1a", 0.4067, 0.8224, 0.7366], ["Ga", "1a", 0.4372, 0.8952, 0.4421], ["Ga", "1a", 0.482, 0.9686, 0.1477], ["Ga", "1a", 0.5194, 0.041, 0.8449], ["Ga", "1a", 0.573, 0.1292, 0.5289], ["Ga", "1a", 0.605, 0.1901, 0.2831], ["Ga", "1a", 0.6293, 0.2587, 0.9705], ["Ga", "1a", 0.6667, 0.3339, 0.6692], ["Ga", "1a", 0.7044, 0.3786, 0.3759], ["Ga", "1a", 0.7416, 0.4822, 0.0754], ["Ga", "1a", 0.7755, 0.5571, 0.7779], ["Ga", "1a", 0.8087, 0.6281, 0.4793], ["Ga", "1a", 0.8485, 0.6998, 0.1887], ["Ga", "1a", 0.8888, 0.7797, 0.8882], ["Ga", "1a", 0.9213, 0.8525, 0.5898], ["Ga", "1a", 0.9612, 0.9253, 0.2972], ["As", "1a", 0.0252, 0.804, 0.0298], ["As", "1a", 0.0615, 0.8817, 0.7291], ["As", "1a", 0.0897, 0.9627, 0.4333], ["As", "1a", 0.1371, 0.0294, 0.1391], ["As", "1a", 0.1745, 0.1032, 0.8408], ["As", "1a", 0.2103, 0.1797, 0.5378], ["As", "1a", 0.2466, 0.2488, 0.259], ["As", "1a", 0.2868, 0.3262, 0.9562], ["As", "1a", 0.3226, 0.3991, 0.6586], ["As", "1a", 0.368, 0.4664, 0.363], ["As", "1a", 0.3983, 0.5482, 0.066], ["As", "1a", 0.4342, 0.6257, 0.7666], ["As", "1a", 0.4671, 0.6983, 0.4716], ["As", "1a", 0.5096, 0.7718, 0.1768], ["As", "1a", 0.5456, 0.8452, 0.8783], ["As", "1a", 0.5833, 0.927, 0.577], ["As", "1a", 0.6216, 0.9983, 0.2883], ["As", "1a", 0.6572, 0.0671, 0.9875], ["As", "1a", 0.6947, 0.1435, 0.6832], ["As", "1a", 0.7669, 0.2855, 0.1136], ["As", "1a", 0.8032, 0.3612, 0.8104], ["As", "1a", 0.836, 0.4308, 0.5079], ["As", "1a", 0.8742, 0.5021, 0.2193], ["As", "1a", 0.9155, 0.5848, 0.917], ["As", "1a", 0.9494, 0.6567, 0.6188], ["As", "1a", 0.9932, 0.7295, 0.3248], ["N", "1a", 0.7264, 0.2146, 0.3984]], "relaxed_in": "r²SCAN", "starting_structure": "a calculated one from the Open Quantum Materials Database"}, "values": {"host_band_gap_eV": 1.07, "stable_charges": [1, 0], "transition_levels": [{"charges": "+1/0", "above_valence_band_eV": 1.06, "below_conduction_band_eV": 0.01, "kind": "shallow donor"}], "formation_energy_with_fermi_level_at_valence_band_top_eV": {"+1": 1.52, "0": 2.58}, "formation_energy_with_fermi_level_in_mid_gap_eV": 2.06, "growth_for_these_energies": {"favours_the_defect": "most", "chemical_potentials_from_elements_at_0_K_eV": {"Si": -1.25, "Ga": 0.0}, "in_equilibrium_with": ["the phases into which the crystal would decompose, in its place", "elemental Ga", "solid GaN from the Materials Project", "solid Si₃N₄ from the Materials Project"]}}, "ground_state": {"method": "r²SCAN", "program": "our DFT code", "energy_above_hull_meV_per_atom": 28, "magnetic_order": "none"}, "notes_on_the_results": {"notes": ["Aligned by the mean electrostatic potential, HSE06's valence-band top lies 0.16 eV below r²SCAN's, and its conduction-band bottom 0.25 eV above r²SCAN's, whose gap is 0.65 eV with the supercell's settings. Unless it is said below, a deep level stays put while those edges move, so its depth changes by that edge's shift.", "The level (+1/0) is shallow: no deeper state of its electron was found by a search that began in PBEsol, and a hydrogen-like model with a calculated band mass of 0.082 free-electron masses binds it by under 0.01 eV.", "At a charge of +1, it has 4 As at 2.39 Å, where Ga had 4 As at 2.44 Å.", "These energies put the crystal 28 meV per atom above its competing phases of other formulas, which is within the functional's error, so it is taken as level with them, which narrows the chemical potentials' range or fixes them.", "With the Fermi level at the valence-band top, the formation energy is 5.14 eV at a charge of −1. By these runs that charge is never stable, and in a larger cell the defect may not keep it.", "The remaining notes are on the crystal's structure and ground state.", "At its size, the gap in r²SCAN is typically 20 to 40% too narrow, by our tests, and can be under half the real one."]}, "run_times": {"this_property": ["Our DFT code, r²SCAN single point (54 atoms, 12 k-points): 3.2 min on 4 vCPUs (Intel Xeon Platinum 8375C).", "Our DFT code, HSE06 single point (54 atoms, 4 k-points): 11 min on 32 vCPUs (AMD EPYC).", "Our DFT code, r²SCAN single point with band energies (54 atoms, 20 k-points, bands at 4 k-points): 61 s on 16 vCPUs (AMD EPYC).", "Our DFT code, r²SCAN DFPT Γ-point phonons, permittivity and Born charges with their ground state (54 atoms, 36 k-points, further k-points of its own for the field's response): 2.4 h on 16 vCPUs (AMD EPYC).", "pydefect, finite-size charge corrections, 13 runs: 2 to 3 s each on 4 vCPUs, summing to 27 s.", "Its runs, timed or not, include those on the perfect crystal, and any on an element, but not those behind its hull of competing phases."]}}